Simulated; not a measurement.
{"formula": "MgHgBr2", "space_group": "R-3m", "property": "electric field gradients and quadrupole couplings", "method": {"name": "r²SCAN+rVV10", "program": "dft", "known_error": "These runs use's own PAW data, which differ from the ground state's."}, "notes": ["The gradients are for atoms at rest. Vzz is the tensor's principal value of largest size. A coupling is the size of eQVzz/h, for the isotope's tabulated quadrupole moment Q (Stone, IAEA, INDC(NDS)-0833, 2021).", "Spin–orbit coupling is left out, which can move the gradients at and beside Hg. In our tests it moved some heavy elements' by next to nothing, and Bi's in Bi₂Se₃ by over half.", "We haven't compared a gradient at Hg with measurement, so the known error doesn't cover it.", "The remaining notes are on the crystal's structure and ground state.", "The gap of a halide in r²SCAN+rVV10 is typically 25 to 35% too narrow, by our tests.", "With spin–orbit coupling a gap in r²SCAN+rVV10 is usually too narrow, so it needn't be nearer the real one than the gap without."], "caution": "The crystal's structure or ground state is in some doubt; see the notes after the results.", "values": {"sites": {"Mg": {"Vzz_1e21_V_per_m2": 0.033, "asymmetry": 0.0, "isotope": "25Mg", "quadrupole_coupling_size_MHz": 0.158, "highest_NQR_line_MHz": 0.047}, "Hg": {"Vzz_1e21_V_per_m2": 3.23, "asymmetry": 0.0, "Vzz_axis": "along c (towards a neighbouring Br)", "isotope": "201Hg", "quadrupole_coupling_size_MHz": 30.3, "highest_NQR_line_MHz": 15.1}, "Br": {"Vzz_1e21_V_per_m2": -0.72, "asymmetry": 0.0, "isotope": "79Br", "quadrupole_coupling_size_MHz": 5.34, "highest_NQR_line_MHz": 2.67}}}, "structure": {"cell": {"a": 3.767, "c": 31.182}, "sites": [["Mg", "3a", 0, 0, 0], ["Hg", "3b", 0, 0, 0.5], ["Br", "6c", 0, 0, 0.3821]], "relaxed_in": "r²SCAN+rVV10", "starting_structure": "a calculated one from the Alexandria database"}, "ground_state": {"method": "r²SCAN+rVV10", "program": "dft", "energy_above_hull_meV_per_atom": 104, "magnetic_order": "none"}, "notes_on_the_results": {"notes": ["The remaining notes are on the crystal's structure and ground state.", "The crystal's strongest bonds, judged by their lengths, formed layers before its relaxation, and now form a three-dimensional network."]}, "run_times": {"this_property": ["r²SCAN+rVV10 single point with electric field gradients (4 atoms, 432 k-points): 15 s on 4 vCPUs (Intel Xeon)."]}}